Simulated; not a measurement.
{"series": "A free film of polar orthorhombic (Pca2₁) ZrO2 with (010) faces, 6 layers of cations thick, at its crystal's own lattice, with n × (HF taken up) on each face of the cell", "what_changes": "the number n", "about": "These values are gathered from the members' own records, and the series may have further members that aren't given here. A pair of members is compared in the methods that have both. The methods disagree on it if two put it in opposite orders, each by more than any stated margin, and it's otherwise too close to tell if one is within that margin. Signs are counted likewise. A percentage is null where the mean size is within the margin. Agreement between methods doesn't show that they're right.", "quantities": [{"quantity": "the mean surface energy of its two faces, against free HF at 0 K, in J/m²", "methods_and_checks": ["Single points, in VASP unless another code is named, on r²SCAN+rVV10 structures that the learned potential PET-MAD searched, at 0 K with static nuclei. One-shot HSE06 is HSE06's energy and levels on r²SCAN+rVV10's orbitals, without self-consistency. It hasn't been checked against measurements. A search with twice the effort, from another seed, found a lower form, by over 0.02 J/m², in 3 of 34 films with an ending or moved ions that keep their phase. The largest gain was 0.09 J/m², or 8% of their mean surface energy. The records give the forms so found, but a film with no such start may have missed as much."], "members": [{"member": "n = 1", "note": "The bare film that its change counts from is only metastable, 0.37 J/m² over one that has left the phase, in r²SCAN+rVV10.", "r²SCAN+rVV10": 0.648, "r²SCAN": 0.479, "PBEsol": 0.424, "LDA": 0.442, "one-shot HSE06": 0.449, "HSE06": 0.444}, {"member": "n = 2", "note": "It lies on another cut of the crystal than the one that breaks the fewest bonds, on which it ended higher or left its phase. Like films may lie on either cut, and a difference between them can be mainly due to that. The bare film that its change counts from lies on another cut of the crystal, so that change includes rearranging the film from one cut to the other. The bare film that its change counts from is only metastable, 0.37 J/m² over one that has left the phase, in r²SCAN+rVV10.", "r²SCAN+rVV10": -0.936, "r²SCAN": -1.028, "PBEsol": -0.874, "LDA": -1.111, "one-shot HSE06": -0.896, "HSE06": -0.9}], "agreement": {"margin": 0.02, "all methods": {"on_each_member's_sign": {"agree": 2, "disagree": 0}, "on_each_pair's_order": {"agree": 1, "disagree": 0}}, "r²SCAN against r²SCAN+rVV10": {"on_each_member's_sign": {"agree": 2, "disagree": 0}, "on_each_pair's_order": {"agree": 1, "disagree": 0}, "mean_difference": -0.131, "mean_absolute_difference_as_percent_of_the_mean_size": 16.5, "mean_absolute_difference_in_changes_between_members_as_percent_of_their_mean_size": 4.9}, "PBEsol against r²SCAN+rVV10": {"on_each_member's_sign": {"agree": 2, "disagree": 0}, "on_each_pair's_order": {"agree": 1, "disagree": 0}, "mean_difference": -0.081, "mean_absolute_difference_as_percent_of_the_mean_size": 18.1, "mean_absolute_difference_in_changes_between_members_as_percent_of_their_mean_size": 18.1}, "LDA against r²SCAN+rVV10": {"on_each_member's_sign": {"agree": 2, "disagree": 0}, "on_each_pair's_order": {"agree": 1, "disagree": 0}, "mean_difference": -0.19, "mean_absolute_difference_as_percent_of_the_mean_size": 24.1, "mean_absolute_difference_in_changes_between_members_as_percent_of_their_mean_size": 2.0}, "one-shot HSE06 against r²SCAN+rVV10": {"on_each_member's_sign": {"agree": 2, "disagree": 0}, "on_each_pair's_order": {"agree": 1, "disagree": 0}, "mean_difference": -0.0795, "mean_absolute_difference_as_percent_of_the_mean_size": 15.1, "mean_absolute_difference_in_changes_between_members_as_percent_of_their_mean_size": 15.1}, "HSE06 against r²SCAN+rVV10": {"on_each_member's_sign": {"agree": 2, "disagree": 0}, "on_each_pair's_order": {"agree": 1, "disagree": 0}, "mean_difference": -0.084, "mean_absolute_difference_as_percent_of_the_mean_size": 15.2, "mean_absolute_difference_in_changes_between_members_as_percent_of_their_mean_size": 15.2}}}, {"quantity": "the film's energy over the compound's usual crystal, against free HF at 0 K, in meV per cation", "methods_and_checks": ["Single points, in VASP unless another code is named, on r²SCAN+rVV10 structures that the learned potential PET-MAD searched, at 0 K with static nuclei. One-shot HSE06 is HSE06's energy and levels on r²SCAN+rVV10's orbitals, without self-consistency. It hasn't been checked against measurements. A search with twice the effort, from another seed, found a lower form, by over 0.02 J/m², in 3 of 34 films with an ending or moved ions that keep their phase. The largest gain was 0.09 J/m², or 8% of their mean surface energy. The records give the forms so found, but a film with no such start may have missed as much."], "members": [{"member": "n = 1", "note": "The bare film that its change counts from is only metastable, 0.37 J/m² over one that has left the phase, in r²SCAN+rVV10.", "r²SCAN+rVV10": 215.5, "r²SCAN": 183.4, "PBEsol": 170.6, "LDA": 163.3, "one-shot HSE06": 187.5, "HSE06": 186.6}, {"member": "n = 2", "note": "It lies on another cut of the crystal than the one that breaks the fewest bonds, on which it ended higher or left its phase. Like films may lie on either cut, and a difference between them can be mainly due to that. The bare film that its change counts from lies on another cut of the crystal, so that change includes rearranging the film from one cut to the other. The bare film that its change counts from is only metastable, 0.37 J/m² over one that has left the phase, in r²SCAN+rVV10.", "r²SCAN+rVV10": -226.4, "r²SCAN": -236.9, "PBEsol": -191.6, "LDA": -269.9, "one-shot HSE06": -187.4, "HSE06": -188.3}], "agreement": {"margin": 3.0, "all methods": {"on_each_member's_sign": {"agree": 2, "disagree": 0}, "on_each_pair's_order": {"agree": 1, "disagree": 0}}, "r²SCAN against r²SCAN+rVV10": {"on_each_member's_sign": {"agree": 2, "disagree": 0}, "on_each_pair's_order": {"agree": 1, "disagree": 0}, "mean_difference": -21.3, "mean_absolute_difference_as_percent_of_the_mean_size": 9.6, "mean_absolute_difference_in_changes_between_members_as_percent_of_their_mean_size": 4.9}, "PBEsol against r²SCAN+rVV10": {"on_each_member's_sign": {"agree": 2, "disagree": 0}, "on_each_pair's_order": {"agree": 1, "disagree": 0}, "mean_difference": -5.05, "mean_absolute_difference_as_percent_of_the_mean_size": 18.0, "mean_absolute_difference_in_changes_between_members_as_percent_of_their_mean_size": 18.0}, "LDA against r²SCAN+rVV10": {"on_each_member's_sign": {"agree": 2, "disagree": 0}, "on_each_pair's_order": {"agree": 1, "disagree": 0}, "mean_difference": -47.8, "mean_absolute_difference_as_percent_of_the_mean_size": 21.7, "mean_absolute_difference_in_changes_between_members_as_percent_of_their_mean_size": 2.0}, "one-shot HSE06 against r²SCAN+rVV10": {"on_each_member's_sign": {"agree": 2, "disagree": 0}, "on_each_pair's_order": {"agree": 1, "disagree": 0}, "mean_difference": 5.5, "mean_absolute_difference_as_percent_of_the_mean_size": 15.2, "mean_absolute_difference_in_changes_between_members_as_percent_of_their_mean_size": 15.2}, "HSE06 against r²SCAN+rVV10": {"on_each_member's_sign": {"agree": 2, "disagree": 0}, "on_each_pair's_order": {"agree": 1, "disagree": 0}, "mean_difference": 4.6, "mean_absolute_difference_as_percent_of_the_mean_size": 15.2, "mean_absolute_difference_in_changes_between_members_as_percent_of_their_mean_size": 15.2}}}, {"quantity": "the film's gap, in eV", "methods_and_checks": ["Single points, in VASP unless another code is named, on r²SCAN+rVV10 structures that the learned potential PET-MAD searched, at 0 K with static nuclei. One-shot HSE06 is HSE06's energy and levels on r²SCAN+rVV10's orbitals, without self-consistency. The crystals' ionisation energies in HSE06, one-shot or self-consistent, against 9 from photoemission on oxides and GaN: 7% off on average (our mark is 10%), and 3 are too large in size; the changes between them are 71% off (mark 50%), and 24 of 27 go the right way. This missed our marks. A search with twice the effort, from another seed, found a lower form, by over 0.02 J/m², in 3 of 34 films with an ending or moved ions that keep their phase. The largest gain was 0.09 J/m², or 8% of their mean surface energy. The records give the forms so found, but a film with no such start may have missed as much. With hydrogen on the faces, the levels depend on which of several nearly tied arrangements is lowest. In 33 of our first 94 watered films with several forms, those within 0.1 eV of each other differed by over 0.5 eV in the vacuum's step, and by up to 1.9 eV, or 30% of an ionisation energy. One-shot gaps are wider than self-consistent ones by 10% in TiO2, 32% in CeO2, and within 5% of them in our other compounds that had both."], "members": [{"member": "n = 1", "note": "The bare film that its change counts from is only metastable, 0.37 J/m² over one that has left the phase, in r²SCAN+rVV10.", "r²SCAN+rVV10": 4.41, "one-shot HSE06": 5.66, "HSE06": 5.55}, {"member": "n = 2", "note": "It lies on another cut of the crystal than the one that breaks the fewest bonds, on which it ended higher or left its phase. Like films may lie on either cut, and a difference between them can be mainly due to that. The bare film that its change counts from lies on another cut of the crystal, so that change includes rearranging the film from one cut to the other. The bare film that its change counts from is only metastable, 0.37 J/m² over one that has left the phase, in r²SCAN+rVV10.", "r²SCAN+rVV10": 4.48, "one-shot HSE06": 5.72, "HSE06": 5.63}], "agreement": {"margin": 0.05, "all methods": {"on_each_member's_sign": {"agree": 2, "disagree": 0}, "on_each_pair's_order": {"agree": 1, "disagree": 0}}, "one-shot HSE06 against r²SCAN+rVV10": {"on_each_member's_sign": {"agree": 2, "disagree": 0}, "on_each_pair's_order": {"agree": 1, "disagree": 0}, "mean_difference": 1.24, "mean_absolute_difference_as_percent_of_the_mean_size": 28.0, "mean_absolute_difference_in_changes_between_members_as_percent_of_their_mean_size": 14.3}, "HSE06 against r²SCAN+rVV10": {"on_each_member's_sign": {"agree": 2, "disagree": 0}, "on_each_pair's_order": {"agree": 1, "disagree": 0}, "mean_difference": 1.14, "mean_absolute_difference_as_percent_of_the_mean_size": 25.8, "mean_absolute_difference_in_changes_between_members_as_percent_of_their_mean_size": 14.3}}}, {"quantity": "the crystal's ionisation energy through the film's faces, as their mean, in eV", "methods_and_checks": ["Single points, in VASP unless another code is named, on r²SCAN+rVV10 structures that the learned potential PET-MAD searched, at 0 K with static nuclei. One-shot HSE06 is HSE06's energy and levels on r²SCAN+rVV10's orbitals, without self-consistency. The crystals' ionisation energies in HSE06, one-shot or self-consistent, against 9 from photoemission on oxides and GaN: 7% off on average (our mark is 10%), and 3 are too large in size; the changes between them are 71% off (mark 50%), and 24 of 27 go the right way. This missed our marks. A search with twice the effort, from another seed, found a lower form, by over 0.02 J/m², in 3 of 34 films with an ending or moved ions that keep their phase. The largest gain was 0.09 J/m², or 8% of their mean surface energy. The records give the forms so found, but a film with no such start may have missed as much. With hydrogen on the faces, the levels depend on which of several nearly tied arrangements is lowest. In 33 of our first 94 watered films with several forms, those within 0.1 eV of each other differed by over 0.5 eV in the vacuum's step, and by up to 1.9 eV, or 30% of an ionisation energy. One-shot gaps are wider than self-consistent ones by 10% in TiO2, 32% in CeO2, and within 5% of them in our other compounds that had both."], "members": [{"member": "n = 1", "note": "The bare film that its change counts from is only metastable, 0.37 J/m² over one that has left the phase, in r²SCAN+rVV10.", "r²SCAN+rVV10": 8.2, "one-shot HSE06": 8.95, "HSE06": 9.02}, {"member": "n = 2", "note": "It lies on another cut of the crystal than the one that breaks the fewest bonds, on which it ended higher or left its phase. Like films may lie on either cut, and a difference between them can be mainly due to that. The bare film that its change counts from lies on another cut of the crystal, so that change includes rearranging the film from one cut to the other. The bare film that its change counts from is only metastable, 0.37 J/m² over one that has left the phase, in r²SCAN+rVV10.", "r²SCAN+rVV10": 6.96, "one-shot HSE06": 7.7, "HSE06": 7.71}], "agreement": {"margin": 0.05, "all methods": {"on_each_member's_sign": {"agree": 2, "disagree": 0}, "on_each_pair's_order": {"agree": 1, "disagree": 0}}, "one-shot HSE06 against r²SCAN+rVV10": {"on_each_member's_sign": {"agree": 2, "disagree": 0}, "on_each_pair's_order": {"agree": 1, "disagree": 0}, "mean_difference": 0.745, "mean_absolute_difference_as_percent_of_the_mean_size": 9.8, "mean_absolute_difference_in_changes_between_members_as_percent_of_their_mean_size": 0.8}, "HSE06 against r²SCAN+rVV10": {"on_each_member's_sign": {"agree": 2, "disagree": 0}, "on_each_pair's_order": {"agree": 1, "disagree": 0}, "mean_difference": 0.785, "mean_absolute_difference_as_percent_of_the_mean_size": 10.4, "mean_absolute_difference_in_changes_between_members_as_percent_of_their_mean_size": 5.6}}}, {"quantity": "the energy of the change from the bare film, against free HF at 0 K, in eV for each (HF taken up)", "methods_and_checks": ["Single points, in VASP unless another code is named, on r²SCAN+rVV10 structures that the learned potential PET-MAD searched, at 0 K with static nuclei. One-shot HSE06 is HSE06's energy and levels on r²SCAN+rVV10's orbitals, without self-consistency. It hasn't been checked against measurements. A search with twice the effort, from another seed, found a lower form, by over 0.02 J/m², in 3 of 34 films with an ending or moved ions that keep their phase. The largest gain was 0.09 J/m², or 8% of their mean surface energy. The records give the forms so found, but a film with no such start may have missed as much."], "members": [{"member": "n = 1", "note": "The bare film that its change counts from is only metastable, 0.37 J/m² over one that has left the phase, in r²SCAN+rVV10.", "r²SCAN+rVV10": -2.418, "r²SCAN": -2.316, "PBEsol": -2.15, "LDA": -2.489, "one-shot HSE06": -2.175, "HSE06": -2.177}, {"member": "n = 2", "note": "It lies on another cut of the crystal than the one that breaks the fewest bonds, on which it ended higher or left its phase. Like films may lie on either cut, and a difference between them can be mainly due to that. The bare film that its change counts from lies on another cut of the crystal, so that change includes rearranging the film from one cut to the other. The bare film that its change counts from is only metastable, 0.37 J/m² over one that has left the phase, in r²SCAN+rVV10.", "r²SCAN+rVV10": -2.535, "r²SCAN": -2.419, "PBEsol": -2.162, "LDA": -2.544, "one-shot HSE06": -2.212, "HSE06": -2.213}], "agreement": {"margin": 0.03, "all methods": {"on_each_member's_sign": {"agree": 2, "disagree": 0}, "on_each_pair's_order": {"agree": 0, "disagree": 0, "too_close_to_tell": 1}}, "r²SCAN against r²SCAN+rVV10": {"on_each_member's_sign": {"agree": 2, "disagree": 0}, "on_each_pair's_order": {"agree": 1, "disagree": 0}, "mean_difference": 0.109, "mean_absolute_difference_as_percent_of_the_mean_size": 4.4, "mean_absolute_difference_in_changes_between_members_as_percent_of_their_mean_size": 12.0}, "PBEsol against r²SCAN+rVV10": {"on_each_member's_sign": {"agree": 2, "disagree": 0}, "on_each_pair's_order": {"agree": 0, "disagree": 0, "too_close_to_tell": 1}, "mean_difference": 0.321, "mean_absolute_difference_as_percent_of_the_mean_size": 12.9, "mean_absolute_difference_in_changes_between_members_as_percent_of_their_mean_size": 89.7}, "LDA against r²SCAN+rVV10": {"on_each_member's_sign": {"agree": 2, "disagree": 0}, "on_each_pair's_order": {"agree": 1, "disagree": 0}, "mean_difference": -0.04, "mean_absolute_difference_as_percent_of_the_mean_size": 1.6, "mean_absolute_difference_in_changes_between_members_as_percent_of_their_mean_size": 53.0}, "one-shot HSE06 against r²SCAN+rVV10": {"on_each_member's_sign": {"agree": 2, "disagree": 0}, "on_each_pair's_order": {"agree": 1, "disagree": 0}, "mean_difference": 0.283, "mean_absolute_difference_as_percent_of_the_mean_size": 11.4, "mean_absolute_difference_in_changes_between_members_as_percent_of_their_mean_size": 68.4}, "HSE06 against r²SCAN+rVV10": {"on_each_member's_sign": {"agree": 2, "disagree": 0}, "on_each_pair's_order": {"agree": 1, "disagree": 0}, "mean_difference": 0.282, "mean_absolute_difference_as_percent_of_the_mean_size": 11.4, "mean_absolute_difference_in_changes_between_members_as_percent_of_their_mean_size": 69.2}}}, {"quantity": "the mean surface stress, in N/m", "methods_and_checks": ["Single points, in VASP unless another code is named, on r²SCAN+rVV10 structures that the learned potential PET-MAD searched, at 0 K with static nuclei. One-shot HSE06 is HSE06's energy and levels on r²SCAN+rVV10's orbitals, without self-consistency. It hasn't been checked against measurements. A search with twice the effort, from another seed, found a lower form, by over 0.02 J/m², in 3 of 34 films with an ending or moved ions that keep their phase. The largest gain was 0.09 J/m², or 8% of their mean surface energy. The records give the forms so found, but a film with no such start may have missed as much."], "members": [{"member": "n = 1", "note": "The bare film that its change counts from is only metastable, 0.37 J/m² over one that has left the phase, in r²SCAN+rVV10.", "r²SCAN+rVV10": -0.95}, {"member": "n = 2", "note": "It lies on another cut of the crystal than the one that breaks the fewest bonds, on which it ended higher or left its phase. Like films may lie on either cut, and a difference between them can be mainly due to that. The bare film that its change counts from lies on another cut of the crystal, so that change includes rearranging the film from one cut to the other. The bare film that its change counts from is only metastable, 0.37 J/m² over one that has left the phase, in r²SCAN+rVV10.", "r²SCAN+rVV10": -0.08}]}, {"quantity": "the polar shift in the film's middle, as a percentage of the crystal's", "methods_and_checks": ["Single points, in VASP unless another code is named, on r²SCAN+rVV10 structures that the learned potential PET-MAD searched, at 0 K with static nuclei. One-shot HSE06 is HSE06's energy and levels on r²SCAN+rVV10's orbitals, without self-consistency. It hasn't been checked against measurements. A search with twice the effort, from another seed, found a lower form, by over 0.02 J/m², in 3 of 34 films with an ending or moved ions that keep their phase. The largest gain was 0.09 J/m², or 8% of their mean surface energy. The records give the forms so found, but a film with no such start may have missed as much. With hydrogen on the faces, the levels depend on which of several nearly tied arrangements is lowest. In 33 of our first 94 watered films with several forms, those within 0.1 eV of each other differed by over 0.5 eV in the vacuum's step, and by up to 1.9 eV, or 30% of an ionisation energy."], "members": [{"member": "n = 1", "note": "The bare film that its change counts from is only metastable, 0.37 J/m² over one that has left the phase, in r²SCAN+rVV10.", "r²SCAN+rVV10": 105.0}, {"member": "n = 2", "note": "It lies on another cut of the crystal than the one that breaks the fewest bonds, on which it ended higher or left its phase. Like films may lie on either cut, and a difference between them can be mainly due to that. The bare film that its change counts from lies on another cut of the crystal, so that change includes rearranging the film from one cut to the other. The bare film that its change counts from is only metastable, 0.37 J/m² over one that has left the phase, in r²SCAN+rVV10.", "r²SCAN+rVV10": 95.0}]}]}